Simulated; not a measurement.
{"formula": "ZrSnF6", "space_group": "P2/c", "property": "point defect", "of": {"defect": "interstitial H"}, "method": {"name": "HSE06 supercell at one k-point, with the atoms held where r²SCAN+rVV10 left them after a search in PBEsol, and corrected for its size", "program": "VASP 6.6.1, with our DFT code for the band gap and the permittivities, and pydefect 0.10.1 for the correction", "known_error": "Hydrogen's levels were 0.09 eV from measured ones on average in eight semiconductors, though in wide gaps it came out deep where a shallow state is also seen."}, "notes": ["Charges from +1 to −3 were calculated, in a supercell of 96 atoms whose images lie 10.3 Å apart. There, at one mean-value k-point, away from Γ, VASP relaxed 18 defect structures with PBEsol, and then, with r²SCAN+rVV10, the best at each charge that the defect held. A relaxation stops, often at its first step in the second functional, once it is predicted to gain under 4 meV more in the first or 8 meV in the second, and that gain is counted. One that runs out of steps may have up to 50 meV left. The size correction (after Kumagai and Oba) uses a static permittivity of 10 to 26 by axis.", "The study in r²SCAN has these doubts. A charge more negative than −1 would be unusual for this defect, and isn't counted. Its last electrons may be trapped on the host's atoms beside it. Whether a charge more negative than −1 is stable isn't known, since that turns on an energy that this method can't give. The hybrid ran only on its structures, so a level beside a charge of −2 isn't settled here either.", "Only its likeliest places were calculated, so a lower one may have been missed. Only the nearest neighbours are listed, so longer bonds may be left out.", "The remaining notes are on the crystal's structure and ground state.", "The gap of a halide in r²SCAN+rVV10 is typically 25 to 35% too narrow, by our tests."], "caution": "Some of these results are doubtful; see the notes after them.", "structure": {"cell": {"a": 6.614, "b": 5.128, "c": 7.319, "beta": 120.01}, "sites": [["Zr", "2e", 0, 0.02, 0.25], ["Sn", "2f", 0.5, 0.5294, 0.25], ["F", "4g", 0.1074, 0.1955, 0.0262], ["F", "4g", 0.2351, 0.3075, 0.4157], ["F", "4g", 0.3083, 0.1689, 0.8099]], "relaxed_in": "r²SCAN+rVV10", "starting_structure": "a measured one from the Crystallography Open Database"}, "values": {"host_band_gap_eV": 5.03, "stable_charges": [1, -1], "further_charges_may_be_stable": true, "transition_levels": [{"charges": "+1/-1", "above_valence_band_eV": 3.31, "below_conduction_band_eV": 1.72}]}, "ground_state": {"method": "r²SCAN+rVV10", "program": "our DFT code", "energy_above_hull_meV_per_atom": 0, "magnetic_order": "none"}, "notes_on_the_results": {"notes": ["VASP then ran HSE06 on six of the defect's structures and on the perfect cell, with the atoms held. Those are the states that were stable in r²SCAN or might become so, and the hybrid hasn't tested any other charge. The valence-band top is the perfect cell's highest level, moved by r²SCAN's step from its k-point to the true top, and the gap of 5.0 eV is HSE06's by our DFT code. These values leave out spin–orbit coupling, which narrows the ground state's gap by 0.04 eV.", "As the Fermi level rises through the gap, the defect's charge seems to go from +1 to −1, then −3. (+1/−1) lies 3.31 eV above the valence-band top and 1.72 eV below the conduction-band bottom. It takes more than one electron at once (negative U), and there the charge 0 lies 0.93 eV higher. (−1/−3) isn't settled, and came out 4.20 eV above the valence-band top and 0.83 eV below the conduction-band bottom. It takes more than one electron at once, but there the charge −2 lies 0.05 eV higher, so near that a negative U isn't shown.", "Counting from the valence-band top, the study from r²SCAN+rVV10's energies, in the same gap, has (+1/−1) at 3.19 eV; (−1/−2) at 4.11 eV; (−2/−3) at 4.21 eV. Not all of that study's levels are settled.", "At a charge of +1, it has 2 F at 1.16 Å. At a charge of −1, it has 2 Sn at 1.91 to 2.05 Å, and 2 F atoms have moved 0.8 Å away from it. At a charge of −3, it has 2 Sn at 1.91 to 1.94 Å and 2 F at 2.30 Å, and 3 Sn atoms have moved 0.9 Å towards it.", "At a charge of −3 at least one starting structure didn't settle, or rearranged the whole cell, and is left out.", "HSE06 often makes so wide a gap too narrow, by a few tenths of an eV or, in the widest, by over 2 eV, so levels may lie further from one edge or both than is given, and one just inside the true gap may be missed.", "The remaining notes are on the crystal's structure and ground state.", "Only estimates put some other structures of this formula higher, so one may still be lower. They rest partly on a stored DFT result in our DFT code's r²SCAN, shifted by a fit to the scale of our DFT code's r²SCAN+rVV10, and partly on a structure that a learned potential relaxed, and DFT didn't."]}, "run_times": {"this_property": ["Our DFT code, r²SCAN single point (16 atoms, 48 k-points): 8 s on 4 vCPUs (AMD EPYC).", "Our DFT code, r²SCAN single point (16 atoms, 180 k-points): 6 s on 16 vCPUs (AMD EPYC).", "Our DFT code, r²SCAN single point with band energies (16 atoms, 48 k-points, bands at 103 k-points): 12 s on 16 vCPUs (Intel Xeon).", "Our DFT code, r²SCAN single point with band energies, 2 runs (16 atoms, 48 k-points): 11 s (bands at 18 k-points) and 12 s (bands at 33 k-points) on 4 vCPUs (AMD EPYC).", "Our DFT code, HSE06 single point with band energies (16 atoms, 30 k-points, bands at 2 k-points): 53 s on 16 vCPUs (AMD EPYC).", "Our DFT code, r²SCAN single point with band energies (16 atoms, 96 k-points, bands at 4 k-points): 9 s on 4 vCPUs (AMD EPYC).", "Our DFT code, r²SCAN DFPT Γ-point phonons, permittivity and Born charges with their ground state (16 atoms, 48 k-points, further k-points of its own for the field's response): 30 s on 16 vCPUs (AMD EPYC).", "pydefect, finite-size charge corrections, 33 runs: 2 to 4 s each on 4 vCPUs (Intel Xeon), summing to 73 s.", "Its runs, timed or not, include those on the perfect crystal, and the semilocal search for the defect's structures."]}}